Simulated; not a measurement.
{"formula": "ThRu2P2", "space_group": "Pnma", "property": "relaxed structure and formation energy", "method": {"name": "r²SCAN", "program": "our DFT code", "known_error": "On compounds other than oxides and halides in our tests, it missed measured formation enthalpies by 0.06 eV per atom and volumes by 1.6% on average. Its competing phases and elements may have used any of our builds. Put on one zero, their energies agreed within 0.13 meV per atom in nine of ten, but about one magnetic run in fifty ended in another state."}, "notes": ["A learned potential took the relaxation's first steps, and DFT finished it. No distortion of lower symmetry was looked for, except any that an order of spins or orbitals brings, so the crystal may be unstable against one.", "The values with spin–orbit coupling rest on a further run, with no atom moved. All the others leave it out. In our tests on ThN and ThTe, the coupling raised the formation energy by 0.01 eV per atom in our DFT code, but by 0.06 and 0.03 in VASP.", "The hull is built from a list of measured and predicted phases of these elements, in the same method. Most of those were relaxed by a learned potential and then loosely by DFT, which in a few left the potential's cell as it was.", "In our tests the cohesive energies of 22 transition metals missed by 0.4 eV per atom on average, and a compound carries its elements' errors in proportion.", "In our tests the cohesive energies of Th to Cm missed by up to 1 eV per atom.", "A label such as Ru1 counts that element's sites, in the structure's order.", "The formation energy is relative to fcc Th, hcp Ru and black P (measured enthalpies usually start from red P or else from white P, which lies higher).", "Thorium has no stable isotope, so this crystal is radioactive."], "caution": "Some of these results are doubtful; see the notes after them.", "values": {"formation_energy_eV_per_atom": -1.139, "energy_above_hull_meV_per_atom": 0, "cohesive_energy_eV_per_atom": 6.2, "band_gap_eV": 0.28, "gap_is_direct": false, "least_direct_gap_eV": 0.38, "density_g_per_cm3": 10.03, "volume_Å3_per_atom": 16.43, "magnetic_order": "none", "formation_energy_with_spin_orbit_eV_per_atom": -1.137, "band_gap_with_spin_orbit_eV": 0.27, "least_direct_gap_with_spin_orbit_eV": 0.37, "dimensions_of_bonding": 3, "is_polar": false, "nearest_neighbours_Å": {"Ru–P": 2.23, "Th–P": 2.88}, "neighbours": {"Th": "8 P at 2.88 to 3.40 Å and 9 Ru at 3.09 to 3.48 Å [1 more P at 3.87 Å]", "Ru1": "4 P (1 at 2.23, 1 at 2.43 and 2 at 2.45 Å), 4 Ru (2 at 2.86 and 2 at 2.97 Å) and 4 Th (1 at 3.09, 1 at 3.11 and 2 at 3.30 Å) [RuP₄ tetrahedron, angles 107 to 116°]", "Ru2": "5 P at 2.35 to 2.57 Å, 2 Ru at 2.97 Å and 5 Th (2 at 3.12, 1 at 3.24 and 2 at 3.48 Å)", "P1": "4 Ru (1 at 2.23, 2 at 2.35 and 1 at 2.41 Å), 2 P at 2.61 Å and 4 Th (1 at 2.88, 2 at 3.13 and 1 at 3.40 Å)", "P2": "5 Ru at 2.43 to 2.57 Å and 4 Th (2 at 3.05 and 2 at 3.15 Å)"}, "lowest_mixture_of_other_formulas": [{"formula": "Th5Ru19P12", "space_group": "P-62m", "share_of_atoms": 0.735, "formation_energy_eV_per_atom": -0.965, "structure_is_by_analogy": true}, {"formula": "Th3P4", "space_group": "I-43d", "share_of_atoms": 0.229, "formation_energy_eV_per_atom": -1.63, "structure_is_from": "the Materials Project"}, {"formula": "RuP2", "space_group": "Pnnm", "share_of_atoms": 0.037, "formation_energy_eV_per_atom": -0.69, "structure_is_from": "the Materials Project"}], "energy_above_that_mixture_meV_per_atom": -32}, "structure": {"cell": {"a": 7.553, "b": 4.154, "c": 10.477}, "sites": [["Th", "4c", 0.2343, 0.25, 0.1689], ["Ru", "4c", 0.1108, 0.25, 0.4506], ["Ru", "4c", 0.1317, 0.25, 0.8687], ["P", "4c", 0.4044, 0.25, 0.4696], ["P", "4c", 0.4695, 0.25, 0.8412]], "relaxed_in": "r²SCAN", "before_relaxation": {"source": "a calculated one from the Materials Project", "space_group": "Pnma", "cell": {"a": 7.555, "b": 4.154, "c": 10.477}, "sites": [["Th", "4c", 0.2342, 0.25, 0.1688], ["Ru", "4c", 0.1109, 0.25, 0.4508], ["Ru", "4c", 0.1316, 0.25, 0.8684], ["P", "4c", 0.4045, 0.25, 0.4695], ["P", "4c", 0.4696, 0.25, 0.8412]]}}, "notes_on_the_results": {"notes": ["With a gap as narrow as this crystal's, r²SCAN can put the wrong valley lowest, as it does in Ge.", "Through its 8 P, Th shares faces with 4 Th and 6 Ru, edges with 2 Th and 3 Ru, and corners with 8 Th and 12 Ru. Through its 4 P, Ru1 shares a face with 1 Th, edges with 3 Th and 4 Ru, and corners with 7 Th and 7 Ru (Ru–P–Ru 110 to 141°). Through its 5 P, Ru2 shares faces with 5 Th, edges with 4 Ru, and corners with 5 Th and 9 Ru (Ru–P–Ru 110 to 141°).", "Learned potentials relaxed some other structures of this formula and put them higher, and DFT didn't calculate them, so one may still be lower. The nearest is in space group I4/mmm, and is estimated to lie about 50 meV per atom higher.", "The relaxed crystal is itself among the listed phases, one from the Materials Project, and the Materials Project or the COD lists a sample in its space group.", "No moments survive from a start with parallel spins.", "The band gap is indirect, from a point near k = (0.3, 0, 0) to Γ. At their nearest, the two edges' k-points lie 0.25 Å⁻¹ apart. The least direct gap lies at a point near k = (0.25, 0, 0). Here k is in the reciprocal axes of the conventional cell.", "Spin–orbit coupling changes the gap by at most a third, and on average narrows the direct gaps by under a third of the least one, so the bands are taken not to be inverted by it.", "In r²SCAN, a gap as narrow as this crystal's is often half the real one, or less."]}, "run_times": {"relaxation_and_ground_state": ["Our DFT code, r²SCAN single point, 6 runs (20 atoms): from 11 s (36 k-points, light settings) to 54 s (128 k-points) on 4 vCPUs, summing to 2.7 min.", "Our DFT code, r²SCAN relaxation (20 atoms, 120 k-points, 6 steps): 94 s on 4 vCPUs (Intel Xeon).", "Our DFT code, r²SCAN single point with band energies, 2 runs (20 atoms, 72 k-points): 7 s (bands at 24 k-points) and 21 s (bands at 103 k-points) on 16 vCPUs (AMD EPYC).", "Our DFT code, r²SCAN+SOC single point with band energies (20 atoms, 36 k-points, bands at 15 k-points): 4 s on one H100 GPU.", "Our DFT code, r²SCAN+SOC single point with band energies (20 atoms, 36 k-points, with a search for the band edges over many further k-points): 28 s on 16 vCPUs (AMD EPYC).", "Together these used 32 vCPU-minutes and 4 s of an H100."]}}